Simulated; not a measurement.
{"formula": "K2ThF6", "space_group": "P-62m", "property": "band gap", "method": {"name": "HSE06, without phonons or spin–orbit coupling, but for the values that name the coupling", "program": "dft"}, "notes": ["HSE06's band edges were sought on its k-mesh, at points where the ground state's bands lie at or near their edges, and where its own levels pointed to a narrower gap. So a place that symmetry doesn't fix is usually taken from those bands, and is only rough.", "The change that spin–orbit coupling makes to the gap is from HSE06 made self-consistent with it.", "Coordinates of k are in the reciprocal axes of the conventional cell."], "caution": "The crystal's structure or ground state is in some doubt; see the notes after the results.", "structure": {"cell": {"a": 6.56, "c": 3.819}, "sites": [["K", "2c", "1/3", "2/3", 0], ["Th", "1b", 0, 0, 0.5], ["F", "3f", 0.2298, 0, 0], ["F", "3g", 0.6506, 0, 0.5]], "relaxed_in": "r²SCAN", "starting_structure": "a calculated one from the Materials Project"}, "values": {"band_gap_eV": 8.92, "gap_type": "indirect", "valence_top_at": "near k = (0.49, 0.03, 0.36)", "conduction_bottom_at": "Γ", "least_direct_gap_eV": 8.98, "least_direct_gap_at": "Γ", "band_gap_with_spin_orbit_eV": 8.8, "least_direct_gap_with_spin_orbit_eV": 8.9}, "ground_state": {"method": "r²SCAN", "program": "dft", "energy_above_hull_meV_per_atom": 0, "band_gap_eV": 7.25, "band_gap_with_spin_orbit_eV": 7.17, "magnetic_order": "none"}, "notes_on_the_results": {"notes": ["The remaining notes are on the crystal's structure and ground state.", "Learned potentials relaxed some other structures of this formula and put them higher, and DFT didn't calculate them, so one may still be lower."], "on_the_method": {"known_error": "In our tests on 19 halides to which it gave over 6 eV, HSE06 was 2 eV narrower than the measured gap on average."}}, "run_times": {"this_property": ["HSE06 single point with band energies, 2 runs (9 atoms, 45 k-points): 14 s (bands at 1 k-point) and 31 s (bands at 7 k-points) on 16 vCPUs.", "HSE06+SOC single point with band energies (9 atoms, 45 k-points, bands at 1 k-point): 2.6 min on 16 vCPUs (Intel Xeon).", "Together these used 53 vCPU-minutes."]}}